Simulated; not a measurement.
{"formula": "Fe4O3F5", "space_group": "Cmcm", "property": "phonon spectrum", "method": {"name": "harmonic phonons by finite displacements in r²SCAN+U", "program": "The DFT code for the forces and phonopy 4.13 for the interpolation, with our own scripts for the force constants and sums", "known_error": "In our tests of r²SCAN on magnetic insulators, mostly with a U, the highest optical frequency at Γ, without any longitudinal shift, was typically 1% from the measured one and at worst 35% (17 crystals), and the entropy, which lacks the spins' part, up to 22% too low (4)."}, "notes": ["The force constants are from frozen waves at 6 distinct wavevectors, on a superlattice that is at least 9 Å across.", "The LO–TO splitting is from Born charges and ε∞ found by perturbation theory with PBEsol+U, on the crystal as relaxed in PBEsol+U, with a U of 3.5 eV on Fe, so the longitudinal modes and the highest frequency are less sure than the rest.", "The optical frequencies at Γ are without the shift of the longitudinal modes.", "On a superlattice under 10 Å across the displacements may be off by 5% or more, since it has few of the long waves on which they rest.", "The sums over the modes are given whether or not the crystal survives to each temperature, and leave out anharmonicity, thermal expansion and the spins' part.", "The forces are those of its calculated ferrimagnetic order at 0 K.", "An instability between the calculated wavevectors could be missed, as could a weak one to a uniform strain.", "The Debye temperature is that of a Debye spectrum with the same mean frequency, and can lie far from the usual one, which rests on the sound waves.", "The dispersion's lines are in the reciprocal axes of the conventional cell, and run from Γ up to the wave that doubles the primitive cell. A point with * is interpolated, which is least sure for the lowest branches, and can make a real mode imaginary. At ζ = 0 the longitudinal modes have their shift for that direction. On a superlattice under 10 Å across, a low mode with * can be off by half or more, as one was in our test of HfVGe.", "Wavevectors q are in the reciprocal axes of the conventional cell.", "The remaining notes are on the crystal's structure and ground state.", "In our tests on five chlorides and bromides, the gap in r²SCAN with a U was up to 1.5 eV too narrow. We have tested no fluoride, whose gap may be several eV too narrow.", "r²SCAN+U can choose the wrong magnetic order, or give one to a crystal that really has none."], "structure": {"cell": {"a": 6.929, "b": 6.402, "c": 12.182}, "sites": [["Fe", "4a", 0, 0, 0], ["Fe", "4c", 0, 0.0298, 0.25], ["Fe", "8f", 0, 0.4894, 0.1183], ["O", "4c", 0, 0.3257, 0.25], ["O", "8f", 0, 0.296, 0.5026], ["F", "4c", 0, 0.7162, 0.25], ["F", "16h", 0.2037, 0.005, 0.1201]], "relaxed_in": "r²SCAN+U (U = 2.5 eV on Fe)", "starting_structure": "a calculated one from the Materials Project"}, "values": {"has_imaginary_modes": false, "highest_frequency_cm-1": 744, "optical_frequencies_at_gamma_cm-1": [75, 87, 88, 100, 106, 134, 136, 143, 145, 161, 168, 178, 188, 191, 193, 196, 197, 198, 207, 213, 214, 220, 225, 241, 244, 248, 248, 257, 265, 267, 267, 268, 277, 282, 293, 312, 322, 322, 324, 332, 332, 337, 338, 354, 359, 359, 365, 369, 382, 385, 387, 392, 397, 398, 410, 429, 435, 436, 437, 454, 558, 558, 598, 607, 631, 656, 661, 706, 712], "highest_longitudinal_frequency_at_gamma_cm-1": 729, "frequencies_at_zone_boundary_cm-1": {"q = (0, 0, 1/2)": [45, 45, 49, 49, 96, 96, 102, 102, 128, 128, 135, 135, 172, 172, 179, 179, 194, 194, 199, 199, 206, 206, 218, 218, 222, 222, 241, 241, 248, 248, 250, 250, 268, 268, 272, 272, 301, 301, 313, 313, 331, 331, 336, 336, 348, 348, 364, 364, 365, 365, 376, 376, 379, 379, 396, 396, 403, 403, 431, 431, 437, 437, 557, 557, 600, 600, 631, 631, 659, 659, 709, 709], "q = (1, 0, 0)": [84, 91, 99, 106, 111, 111, 112, 113, 126, 126, 159, 163, 169, 169, 170, 179, 188, 192, 198, 198, 198, 200, 200, 203, 206, 207, 224, 225, 235, 245, 248, 265, 266, 266, 274, 280, 296, 296, 309, 317, 326, 330, 334, 336, 340, 353, 355, 356, 358, 373, 381, 382, 384, 385, 395, 395, 425, 429, 433, 443, 447, 452, 468, 553, 556, 572, 590, 592, 660, 664, 714, 724], "q = (1, 0, 1/2)": [92, 92, 98, 98, 113, 113, 121, 121, 142, 142, 155, 155, 164, 164, 175, 175, 184, 184, 191, 191, 199, 199, 201, 201, 212, 212, 214, 214, 244, 244, 259, 259, 268, 268, 268, 268, 309, 309, 310, 310, 331, 331, 335, 335, 346, 346, 357, 357, 366, 366, 379, 379, 383, 383, 403, 403, 414, 414, 432, 432, 446, 446, 528, 528, 559, 559, 594, 594, 662, 662, 719, 719], "q = (1/2, 1/2, 1/2)": [100, 100, 123, 123, 128, 128, 136, 136, 146, 146, 152, 152, 167, 167, 175, 175, 192, 192, 197, 197, 205, 205, 209, 209, 213, 213, 229, 229, 241, 241, 248, 248, 270, 270, 275, 275, 293, 293, 308, 308, 318, 318, 328, 328, 338, 338, 343, 343, 346, 346, 380, 380, 385, 385, 394, 394, 399, 399, 441, 441, 458, 458, 510, 510, 585, 585, 639, 639, 680, 680, 728, 728], "q = (1/2, 1/2, 0)": [105, 107, 107, 118, 123, 124, 125, 137, 142, 150, 157, 160, 161, 168, 168, 189, 192, 194, 196, 198, 203, 204, 210, 213, 217, 220, 224, 238, 241, 244, 251, 251, 252, 270, 281, 290, 290, 290, 306, 312, 312, 319, 326, 330, 332, 340, 342, 343, 344, 350, 365, 365, 387, 391, 391, 402, 408, 415, 441, 446, 451, 451, 473, 559, 568, 584, 641, 642, 664, 695, 719, 736]}, "dispersion_cm-1": {"(ζ, 0, 0)": {"ζ = 0": [0, 0, 0, 75, 87, 88, 100, 106, 134, 136, 145, 145, 161, 168, 178, 187, 191, 193, 196, 197, 198, 207, 213, 220, 223, 225, 241, 244, 248, 248, 265, 267, 267, 267, 276, 280, 293, 312, 322, 322, 324, 332, 332, 336, 338, 349, 354, 359, 359, 365, 369, 381, 385, 387, 392, 397, 398, 429, 435, 436, 437, 454, 526, 558, 558, 598, 607, 631, 656, 661, 706, 712], "ζ = 1/2*": [50, 78, 93, 101, 106, 107, 132, 134, 135, 135, 137, 148, 148, 152, 154, 174, 190, 192, 193, 195, 196, 199, 200, 205, 214, 225, 228, 228, 239, 246, 247, 268, 273, 279, 287, 290, 291, 298, 303, 318, 319, 321, 332, 338, 340, 354, 355, 357, 359, 365, 366, 387, 388, 395, 396, 397, 404, 432, 436, 438, 441, 453, 512, 556, 557, 589, 593, 609, 658, 662, 711, 719], "ζ = 1": [84, 91, 99, 106, 111, 111, 112, 113, 126, 126, 159, 163, 169, 169, 170, 179, 188, 192, 198, 198, 198, 200, 200, 203, 206, 207, 224, 225, 235, 245, 248, 265, 266, 266, 274, 280, 296, 296, 309, 317, 326, 330, 334, 336, 340, 353, 355, 356, 358, 373, 381, 382, 384, 385, 395, 395, 425, 429, 433, 443, 447, 452, 468, 553, 556, 572, 590, 592, 660, 664, 714, 724]}, "(0, ζ, 0)": {"ζ = 0": [0, 0, 0, 75, 87, 88, 100, 106, 134, 136, 143, 145, 161, 169, 178, 187, 191, 194, 196, 197, 198, 213, 214, 220, 225, 238, 241, 244, 248, 248, 257, 265, 267, 267, 274, 277, 282, 293, 312, 322, 322, 324, 332, 332, 337, 338, 354, 359, 361, 366, 369, 381, 385, 387, 392, 397, 398, 410, 429, 436, 437, 444, 454, 558, 598, 602, 631, 643, 656, 706, 712, 729], "ζ = 1/2*": [78, 79, 107, 109, 122, 127, 141, 142, 146, 151, 152, 153, 173, 175, 180, 189, 191, 193, 199, 201, 204, 206, 212, 214, 216, 231, 233, 233, 241, 244, 253, 261, 261, 262, 274, 279, 291, 294, 300, 307, 313, 315, 322, 326, 327, 338, 347, 353, 355, 366, 367, 374, 385, 386, 386, 388, 406, 415, 435, 447, 450, 452, 468, 559, 568, 587, 639, 640, 663, 689, 721, 744], "ζ = 1": [84, 91, 99, 106, 111, 111, 112, 113, 126, 126, 159, 163, 169, 169, 170, 179, 188, 192, 198, 198, 198, 200, 200, 203, 206, 207, 224, 225, 235, 245, 248, 265, 266, 266, 274, 280, 296, 296, 309, 317, 326, 330, 334, 336, 340, 353, 355, 356, 358, 373, 381, 382, 384, 385, 395, 395, 425, 429, 433, 443, 447, 452, 468, 553, 556, 572, 590, 592, 660, 664, 714, 724]}, "(0, 0, ζ)": {"ζ = 0": [0, 0, 0, 77, 87, 88, 100, 106, 134, 136, 143, 146, 161, 168, 178, 187, 191, 193, 196, 197, 202, 207, 213, 214, 225, 236, 241, 244, 248, 252, 257, 265, 267, 267, 267, 277, 282, 293, 312, 322, 322, 332, 332, 337, 338, 354, 359, 359, 365, 366, 369, 381, 385, 387, 392, 398, 399, 410, 429, 435, 436, 437, 554, 558, 591, 607, 630, 631, 656, 661, 706, 712], "ζ = 1/4*": [23, 25, 50, 66, 72, 92, 113, 117, 117, 136, 139, 153, 154, 156, 186, 191, 193, 195, 196, 203, 204, 207, 207, 215, 224, 233, 240, 243, 244, 249, 255, 257, 260, 267, 275, 278, 296, 296, 308, 319, 326, 332, 336, 337, 338, 355, 357, 362, 365, 368, 371, 375, 380, 392, 394, 395, 399, 408, 430, 433, 437, 437, 555, 558, 594, 605, 630, 631, 657, 660, 707, 711], "ζ = 1/2": [45, 45, 49, 49, 96, 96, 102, 102, 128, 128, 135, 135, 172, 172, 179, 179, 194, 194, 199, 199, 206, 206, 218, 218, 222, 222, 241, 241, 248, 248, 250, 250, 268, 268, 272, 272, 301, 301, 313, 313, 331, 331, 336, 336, 348, 348, 364, 364, 365, 365, 376, 376, 379, 379, 396, 396, 403, 403, 431, 431, 437, 437, 557, 557, 600, 600, 631, 631, 659, 659, 709, 709]}}, "density_of_states": {"bin_width_cm-1": 40, "percent_of_modes": [0, 1, 6, 10, 11, 11, 9, 8, 12, 10, 5, 4, 1, 2, 3, 2, 3, 2, 1]}, "mean_frequency_cm-1": 312, "mean_frequency_by_element_cm-1": {"Fe": 242, "O": 447, "F": 287}, "debye_temperature_of_the_mean_frequency_K": 598, "widest_gap_cm-1": 0, "zero_point_energy_meV_per_atom": 58.0, "vibrational_free_energy_meV_per_atom": {"50 K": 58, "100 K": 57, "200 K": 47, "298 K": 30, "600 K": -62, "1000 K": -240}, "vibrational_entropy_J_per_K_mol_atoms": {"50 K": 0.9, "100 K": 4.5, "200 K": 13.3, "298 K": 20.8, "600 K": 36.3, "1000 K": 48.6}, "isochoric_heat_capacity_J_per_K_mol_atoms": {"50 K": 2.5, "100 K": 8.6, "200 K": 16.7, "298 K": 20.3, "600 K": 23.6, "1000 K": 24.4}, "isochoric_specific_heat_at_298_K_J_per_g_K": 0.665, "mean_on_site_force_constant_N_per_m": {"Fe": 243, "O": 222, "F": 106}, "rms_displacement_along_one_axis_at_298_K_Å": {"Fe": 0.073, "O": 0.083, "F": 0.096}, "rms_displacement_along_one_axis_at_0_K_Å": {"Fe": 0.04, "O": 0.056, "F": 0.061}, "rms_displacement_by_axis_at_298_K_Å": {"Fe": {"a": 0.077, "b": 0.071, "c": 0.07}, "O": {"a": 0.103, "b": 0.068, "c": 0.074}, "F": {"a": 0.09, "b": 0.108, "c": 0.089}}}, "ground_state": {"method": "r²SCAN+U", "program": "dft", "energy_above_hull_meV_per_atom": 38, "magnetic_order": "ferrimagnetic"}, "notes_on_the_results": {"notes": ["The zone's boundary is listed only where a wave doubles the cell. The softest mode there has 63% of its kinetic energy on Fe, 24% on F and 13% on O, and moves the atoms mostly along b.", "The spectrum has no gap wider than 6 cm⁻¹."]}, "run_times": {"this_property": ["r²SCAN+U single point, 101 runs (spin-polarised): from 21 s (24 atoms, 128 k-points) to 3.4 min (48 atoms, 64 k-points) on 16 vCPUs, summing to 3.3 h.", "PBEsol+U single point, 5 runs (24 atoms, spin-polarised): from 10 s (18 k-points, light settings) to 81 s (144 k-points) on 4 vCPUs, summing to 2.4 min.", "PBEsol+U search for the lowest filling of the orbitals, 2 runs (24 atoms, 16 k-points, spin-polarised, light settings): 22 to 98 s each on 4 vCPUs (Intel Xeon).", "PBEsol+U relaxation (24 atoms, 32 k-points, spin-polarised, 6 steps): 72 s on 4 vCPUs (Intel Xeon Platinum 8488C).", "PBEsol+U single point with band energies, 2 runs (24 atoms, 144 k-points, spin-polarised): 51 s (bands at 14 k-points) and 1.9 min (bands at 68 k-points) on 4 vCPUs (Intel Xeon).", "PBEsol+U DFPT permittivity and Born charges with their ground state (24 atoms, 100 k-points, further k-points of its own for the field's response, spin-polarised): 14 min on 4 vCPUs (Intel Xeon Platinum 8124M).", "phonopy, phonon spectrum and thermal properties from given force constants (24 atoms): 4 s on 4 vCPUs (AMD EPYC).", "phonopy, phonon density of states from given force constants (24 atoms): 2 s on 4 vCPUs (AMD EPYC).", "phonopy, phonon dispersion from given force constants (24 atoms): 2 s on 4 vCPUs (AMD EPYC).", "Together these used 54 vCPU-hours."]}}